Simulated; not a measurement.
{"formula": "Y2PSe", "space_group": "Pmmn", "property": "optical response and colour of a metal", "method": {"name": "r²SCAN", "program": "dft", "known_error": "In our tests on 21 metals, its reflectance near 633 nm missed the measured one by 4 percentage points in the median, but by 19 to 28 in copper, TiN and AuAl₂, and in an earlier test by 38 in VN."}, "notes": ["The spectrum is that of independent particles, without local fields or spin–orbit coupling. The free electrons' damping isn't calculated, but taken as 0.1 eV. The transitions between bands are smeared by 0.1 eV, and their lifetimes, which would smooth peaks and dips, are left out.", "A reflectance is a flat surface's at normal incidence, and the colour is that of its mirror reflection in daylight. They and ε are means over polarisations. The film is free-standing and has that mean ε, and the sunlight is AM1.5G. The sphere is far smaller than the wavelength, and a value for a range is a mean over photon energy. The dip is the lowest clear local minimum from 390 to 750 nm, and its place is only rough.", "The lowest plasmon is taken as the first energy at which ε₁ rises through zero with an ε₂ under 2, or under 5 if that zero is sharp. The strongest peak of energy loss can lie far higher."], "values": {"unscreened_plasma_energy_of_free_electrons_eV": 4.32, "least_unscreened_plasma_energy_over_polarisations_eV": 2.97, "polarisation_of_plasmon_and_onset": "along b", "lowest_plasmon_eV": 1.76, "interband_onset_eV": 2.3, "width_of_clear_window_above_plasmon_eV": 0.54, "reflectance_percent": {"450 nm": 23, "550 nm": 15, "633 nm": 9, "650 nm": 10}, "permittivity_at_633_nm": {"ε1": 1.6, "ε2": 1.7}, "dip_in_reflectance": {"wavelength_nm": 620, "reflectance_percent": 9}, "interband_ε2": {"0.5 eV": 9.3, "0.75 eV": 21, "1 eV": 9.1, "1.25 eV": 3.3, "1.5 eV": 2.0, "2 eV": 1.3, "3 eV": 4.2, "5 eV": 8.1}, "colour_CIELAB": {"L*": 45, "a*": -7, "b*": -17, "C*": 19}, "sunlight_absorbed_by_an_opaque_piece_percent": 54, "daylight_through_a_10_nm_film_percent": 80, "width_of_hyperbolic_range_eV": 0.0, "absorption_of_a_small_sphere_in_water_um2_per_um3": {"400 to 700 nm": 9.3, "700 to 1350 nm": 26}, "mean_interband_ε2_from_800_to_2500_nm": 10}, "structure": {"origin_choice": 2, "cell": {"a": 4.029, "b": 5.705, "c": 8.162}, "sites": [["Y", "2a", 0.25, 0.25, 0.1107], ["Y", "2a", 0.25, 0.25, 0.6468], ["P", "2b", 0.25, 0.75, 0.125], ["Se", "2b", 0.25, 0.75, 0.6201]], "relaxed_in": "r²SCAN", "starting_structure": "a calculated one from the Alexandria database"}, "ground_state": {"method": "r²SCAN", "program": "dft", "energy_above_hull_meV_per_atom": 10, "magnetic_order": "none"}, "notes_on_the_results": {"notes": ["The free electrons' plasma energy is 4.32 eV (4.6 along a, 5.1 along b and 3.0 along c). The plasmon is given for light polarised along b, where the crystal conducts best. With the transitions between bands, the lowest plasmon lies at 1.76 eV, where that polarisation's ε₁ rises through zero and ε₂, with the free electrons' part, is 0.90. By axis, the lowest plasmons are: 1.83 eV along a, 1.76 eV along b and none under 8 eV (a zero at 0.44 eV is too damped) along c.", "Up to 8 eV, the mean ε₂ of the transitions between bands has local peaks of 21 at 0.8 eV and 8.3 at 5.6 eV. For light polarised along b, the ε₂ of the transitions between bands first reaches 1 at 2.30 eV. It stays under 1 from the plasmon up to 2.30 eV, which is a clear window of 0.54 eV.", "At 633 nm, by axis, ε is 1.3 + 1.2i along a, 2.0 + 0.80i along b and 1.6 + 3.0i along c. Depending on the polarisation, it reflects 5% along a, 4% along b and 17% along c, a contrast of 12 points by the unrounded values.", "Between 0.5 and 5 eV, a small sphere of it in water absorbs with its most prominent peak at 1.51 eV, where its cross-section for each volume is 78 μm² per μm³ and ε is −3.3 + 1.1i for the polarisation that absorbs most. The sphere's plasmon needs ε₁ near −3.5 and a small ε₂.", "From 6.59 eV to 7.21 eV, ε₁ is negative for one polarisation and positive for another, and that is the widest of several such stretches. But to count as hyperbolic it has to be larger in size than ε₂ in both, and no such range is 0.05 eV wide. Within that stretch it comes nearest at 7.08 eV, where ε is −0.78 + 7.4i along a, 0.23 + 7.6i along b and 0.35 + 7.0i along c.", "The remaining notes are on the crystal's structure and ground state.", "The crystal lies 10 meV per atom above another structure of this formula, one built by analogy with a form of Y₂PS, in space group R-3m."]}, "run_times": {"this_property": ["r²SCAN single point with independent-particle optics (8 atoms, 320 k-points, 160-point k-mesh for the optics, 117 bands, k·p interpolation between the k-points): 85 s on 4 vCPUs (AMD EPYC)."]}}